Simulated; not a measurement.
{"formula": "K2RhCl6", "space_group": "Fm-3m", "property": "band gap", "method": {"name": "HSE06, without phonons or spin–orbit coupling", "program": "The DFT code, with its own PAW data", "known_error": "In our one test on a magnet of a 4d or 5d metal HSE06's gap was about 2 eV wider than the measured one, and in 44 magnetic insulators of 3d metals it missed by 0.7 eV on average."}, "notes": ["An atomic sphere holds only a third to three quarters of a 4d or 5d ion's spin.", "The remaining notes are on the crystal's structure and ground state.", "Without a U, r²SCAN+rVV10 can turn an insulating oxide or halide with moments into a metal.", "r²SCAN+rVV10 can give a metal moments that are too large, or that the real one lacks, and can choose the wrong order."], "caution": "The crystal's structure or ground state is in some doubt; see the notes after the results.", "values": {"band_gap_eV": 1.1, "gap_type": null, "least_direct_gap_eV": null, "sizes_of_the_largest_moments_within_atomic_spheres_μB": {"Rh": 0.73}}, "structure": {"cell": {"a": 9.574}, "sites": [["K", "8c", 0.25, 0.25, 0.25], ["Rh", "4a", 0, 0, 0], ["Cl", "24e", 0.2421, 0, 0]], "relaxed_in": "r²SCAN+rVV10", "starting_structure": "a calculated one, made by putting other elements into a structure from the Materials Project or the Crystallography Open Database and relaxing it with the learned potential PET-OMat"}, "ground_state": {"method": "r²SCAN+rVV10", "program": "dft", "energy_above_hull_meV_per_atom": 0, "band_gap_eV": 0.0, "magnetic_order": "ferromagnetic"}, "notes_on_the_results": {"notes": ["By itself the majority spin has a gap of 2.86 eV, and the minority spin one of 1.10.", "The band edges were sought over the whole zone, but the least direct gap wasn't.", "HSE06's state is the lowest that the DFT code found in a search among other orbitals, spin states and valences, in the ground state's cell and magnetic order.", "It lies 40 meV per atom below the state that HSE06 reaches without a search, which has no gap.", "Its electrons have less symmetry than the structure, which wasn't relaxed in that state.", "A distortion would probably widen the gap.", "The search can miss a lower state, and doesn't try orders of the charges or orbitals that need a larger cell.", "The gap is from a k-mesh of 64 points, and changes by under 1% on one of 216.", "The structure was relaxed as a metal's, since r²SCAN+rVV10 leaves it no gap.", "The remaining notes are on the crystal's structure and ground state.", "The Rh ions lie on a symmetry axis and, by a rough count from the net moment, may have their d level partly filled. Uniform strains that split it led to no clearly lower state, but no run started from a Jahn–Teller distortion that alternates from ion to ion. So r²SCAN+rVV10 could have missed a gap that needs such a distortion, or an order of the orbitals or charges.", "The ground state leaves out spin–orbit coupling, which is strong on Rh, and can change or remove the moments, and with them the order and any gap."]}, "run_times": {"this_property": ["HSE06 single point (9 atoms, 4×4×4 k-mesh, spin-polarised): 21 s on 16 vCPUs (Intel Xeon).", "HSE06 search for a lower state of the electrons (9 atoms, 4×4×4 k-mesh, spin-polarised): 4.8 min on 16 vCPUs (Intel Xeon).", "HSE06 single point with a search for the band edges (9 atoms, 4×4×4 k-mesh, spin-polarised): 27 s on 16 vCPUs (Intel Xeon).", "HSE06 single point with a search for the band edges, on a denser k-mesh (9 atoms, 6×6×6 k-mesh, spin-polarised): 68 s on 16 vCPUs (Intel Xeon).", "Together these used 1.8 vCPU-hours."]}}